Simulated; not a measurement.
{"formula": "Mg4CdS5", "space_group": "P3m1", "property": "orbital make-up of the electronic states", "method": {"name": "r²SCAN, with Löwdin's projections of the states", "program": "our DFT code", "known_error": "In our tests on 61 crystals, our DFT code and VASP agreed within 0.05 eV on a centre and 1 point on a share nine times in ten, but another choice of orbitals often changes a share by 10 to 60% of itself, and typically moves a centre by 0.1 eV, or by 0.3 for an early metal's d and 0.7 for a metal's p."}, "notes": ["Our DFT code projects the states on free atoms' orbitals, made orthogonal by Löwdin's method, and our own script averages over energy, so counts and shares are approximate.", "A shell's centre is the mean energy of the middle 80% of its filled states, over all its element's atoms, and its marks are the means around their 10% and 90% points. Its count includes its share of the bonds, so a formally empty shell has one too.", "In our tests against measurement (in arXiv:1505.05245 and arXiv:2007.11150), r²SCAN put the d states of Zn and Cd 1.6 to 3.2 eV too high.", "Energies are from the valence-band top, and states are counted down to −17 eV. A shell may have gaps between its marks, so its centre is a mean and needn't be a level. Weight in a distant band can pull a mark far out, and the centre too.", "The shares of the highest filled and the lowest empty state are means over any states that are degenerate with them. Those within 0.3 eV can differ, since a flatter band nearby can outweigh that state.", "The remaining notes are on the crystal's structure and ground state.", "The gap in r²SCAN is typically 20 to 30% too narrow, by our tests."], "caution": "Some of these results are doubtful; see the notes after them.", "values": {"filled_shells": {"Cd 4d": {"electrons_per_atom": 10.0, "centre_eV": -7.43, "lower_mark_eV": -7.7, "upper_mark_eV": -6.9}, "S 3p": {"electrons_per_atom": 5.4, "centre_eV": -1.98, "lower_mark_eV": -3.5, "upper_mark_eV": -1.0}}, "shares_within_0.3_eV_of_the_valence_band_top_percent": {"S 3p": 92, "Cd 4d": 6, "the rest": 2}, "shares_within_0.3_eV_of_the_conduction_band_bottom_percent": {"S 3p": 12, "the rest": 88}, "shares_of_the_highest_filled_state_percent": {"S 3p": 92, "Cd 4d": 7, "the rest": 2}, "shares_of_the_lowest_empty_state_percent": {"S 3p": 8, "the rest": 92}}, "structure": {"cell": {"a": 4.055, "c": 32.621}, "sites": [["Mg", "1a", 0, 0, 0], ["Mg", "1a", 0, 0, 0.1967], ["Mg", "1a", 0, 0, 0.3936], ["Mg", "1a", 0, 0, 0.5905], ["Mg", "1a", 0, 0, 0.7954], ["Mg", "1b", "1/3", "2/3", 0.0983], ["Mg", "1b", "1/3", "2/3", 0.2952], ["Mg", "1b", "1/3", "2/3", 0.4921], ["Cd", "1b", "1/3", "2/3", 0.6916], ["Cd", "1b", "1/3", "2/3", 0.8963], ["S", "1a", 0, 0, 0.1215], ["S", "1a", 0, 0, 0.3184], ["S", "1a", 0, 0, 0.5153], ["S", "1a", 0, 0, 0.72], ["S", "1a", 0, 0, 0.9246], ["S", "1b", "1/3", "2/3", 0.023], ["S", "1b", "1/3", "2/3", 0.2199], ["S", "1b", "1/3", "2/3", 0.4168], ["S", "1b", "1/3", "2/3", 0.6134], ["S", "1b", "1/3", "2/3", 0.8181]], "relaxed_in": "r²SCAN", "starting_structure": "a calculated one from the Alexandria database"}, "ground_state": {"method": "r²SCAN", "program": "our DFT code", "energy_above_hull_meV_per_atom": 21, "magnetic_order": "none"}, "notes_on_the_results": {"notes": ["The rest of the states lies in shells that aren't named, such as most elements' outer s, or in no orbital, as between the atoms. At the conduction-band bottom it is so large that the named shells are a poor description. Most metals' empty p shells aren't projected on, so their neighbours' counts and shares take in part of that weight."]}, "run_times": {"this_property": ["Our DFT code, r²SCAN single point with density of states (20 atoms, 147 k-points, 768-point k-mesh for the density of states): 55 s on 16 vCPUs (AMD EPYC)."]}}